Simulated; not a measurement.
{"formula": "MgZnSi2P4", "space_group": "I-4", "property": "lattice thermal conductivity", "of": {"temperature_K": 600}, "method": {"name": "the phonons' Boltzmann equation with three-phonon, four-phonon and isotope scattering, and wave-like tunnelling between branches, on forces from r²SCAN", "program": "The DFT code, phono3py 4.13 and FourPhonon 1.3, with our own scripts for the force constants", "known_error": "In our test of r²SCAN near 300 K on 44 crystals that are bonded in three dimensions, it lay typically 13% above single crystals' measured values and 50% above polycrystals', and one in ten was off by a factor of 2."}, "notes": ["Mg and Zn are ordered here on sites with like surroundings, over which a real sample may mix them at random. The conductivity is the ordered model's. Scattering by disorder is left out, so the disordered alloy's may be several times lower, above all where it mixes unlike masses.", "The conductivity is a mean over directions, for the perfect lattice as it is at 0 K, whether or not that survives to this temperature.", "The force constants were fitted to the forces in 178 randomly displaced supercells, with Born charges found by perturbation theory with r²SCAN.", "The strongest bonds set the cubic forces' share, which says little of a loosely held atom.", "The carriers' medians are weighted by the heat that each mode carries, and that of the free path needn't be the product of the other two. These medians follow whichever modes still carry the heat, so more scattering can raise them.", "Branches are counted from the lowest at each wavevector.", "The phonons' mesh has 1,210 wavevectors, and a listed mode's share of the heat is that of all its equivalent wavevectors together. The modes nearest Γ also stand for the longer waves that the mesh misses, so their shares, and those of the lowest frequencies, depend on the mesh.", "Tunnelling between branches is in the conductivity, and is left out of the shares of the heat and of the medians.", "The grains' walls are taken to scatter every phonon. The values by axis within one grain have the bulk crystal's tunnelling.", "Wavevectors q are in the reciprocal axes of the conventional cell.", "The remaining notes are on the crystal's structure and ground state.", "The gap in r²SCAN is typically 20 to 30% too narrow, by our tests."], "values": {"conductivity_W_per_m_K": 8.8, "conductivity_by_axis_W_per_m_K": {"a": 8.7, "b": 8.7, "c": 8.8}, "isotopically_pure_conductivity_W_per_m_K": 8.9, "conductivity_in_100_nm_grains_W_per_m_K": 4.3, "conductivity_by_axis_within_one_100_nm_grain_W_per_m_K": {"a": 4.4, "b": 4.4, "c": 4.1}, "frequency_below_which_heat_is_carried_in_100_nm_grains_cm-1": {"50%": 77, "90%": 207}, "percent_of_heat_by_the_lowest_three_branches_in_100_nm_grains": 70, "lattice_thermal_diffusivity_mm2_per_s": 4.4, "isochoric_heat_capacity_MJ_per_m3_K": 1.98, "heat_carriers": {"median_free_path_nm": 140, "median_speed_km_per_s": 3.7, "median_lifetime_ps": 30, "percent_of_heat_capacity_that_carries_half_the_heat": 0.43}, "frequency_below_which_heat_is_carried_cm-1": {"50%": 55, "90%": 157}, "percent_of_heat_by_frequency_cm-1": {"0 to 50": 44, "50 to 75": 28, "75 to 100": 11, "100 to 125": 3, "125 to 150": 3, "150 to 175": 3, "175 to 200": 2, "200 to 225": 2, "over 225": 4}, "percent_of_heat_by_branch": {"1": 34, "2": 32, "3": 19, "4": 1, "5": 2, "6": 2, "7 to 24": 10}, "modes_that_carry_the_most_heat": [{"branch": 3, "at": "q = (1/11, 0, 0)", "equivalent_wavevectors": 4, "frequency_cm-1": 38, "speed_km_per_s": 6.7, "lifetime_ps": 62, "percent_of_heat": 4.8}, {"branch": 2, "at": "q = (1/11, 0, 0)", "equivalent_wavevectors": 4, "frequency_cm-1": 26, "speed_km_per_s": 4.5, "lifetime_ps": 140, "percent_of_heat": 4.8}, {"branch": 3, "at": "q = (1/11, 0, 1/5)", "equivalent_wavevectors": 8, "frequency_cm-1": 61, "speed_km_per_s": 6.7, "lifetime_ps": 28, "percent_of_heat": 4.2}, {"branch": 1, "at": "q = (1/11, 0, 1/5)", "equivalent_wavevectors": 8, "frequency_cm-1": 27, "speed_km_per_s": 3.1, "lifetime_ps": 120, "percent_of_heat": 3.8}, {"branch": 2, "at": "q = (1/11, 0, 1/5)", "equivalent_wavevectors": 8, "frequency_cm-1": 39, "speed_km_per_s": 4.4, "lifetime_ps": 49, "percent_of_heat": 3.2}, {"branch": 2, "at": "q = (1/11, 1/11, 1/5)", "equivalent_wavevectors": 8, "frequency_cm-1": 39, "speed_km_per_s": 3.6, "lifetime_ps": 74, "percent_of_heat": 2.8}, {"branch": 1, "at": "q = (1/11, 1/11, 0)", "equivalent_wavevectors": 4, "frequency_cm-1": 27, "speed_km_per_s": 3.4, "lifetime_ps": 150, "percent_of_heat": 2.6}, {"branch": 3, "at": "q = (0, 0, 1/5)", "equivalent_wavevectors": 2, "frequency_cm-1": 41, "speed_km_per_s": 6.3, "lifetime_ps": 58, "percent_of_heat": 2.4}], "heat_capacity_weighted_anharmonic_linewidth_percent_of_frequency": 1.6, "cubic_forces_at_classical_thermal_displacements_percent_of_harmonic": 22, "four_phonon_percent_of_heat_carrying_phonons_scattering": 11, "tunnelling_percent_of_conductivity": 2}, "structure": {"cell": {"a": 5.525, "c": 10.435}, "sites": [["Mg", "2a", 0, 0, 0], ["Zn", "2c", 0, 0.5, 0.25], ["Si", "2b", 0, 0, 0.5], ["Si", "2d", 0, 0.5, 0.75], ["P", "8g", 0.2201, 0.2413, 0.6289]], "relaxed_in": "r²SCAN", "starting_structure": "a calculated one from the Open Quantum Materials Database"}, "ground_state": {"method": "r²SCAN", "program": "dft", "energy_above_hull_meV_per_atom": 16, "magnetic_order": "none"}, "notes_on_the_results": {"notes": ["The conductivity would be 13% higher without four-phonon scattering, and 1% lower in the relaxation-time approximation.", "Our own correction for the longest sound waves, which phono3py's mesh samples poorly, gives 16% of the conductivity.", "Tunnelling isn't calculated again for the mean values without four-phonon scattering, with one isotope of each element and in grains, but is held at 0.20 W/(m K).", "By the fitted force constants, the lowest optical mode at Γ is 114 cm⁻¹, moving the atoms mostly perpendicular to c, with 41% of its kinetic energy on Zn, 34% on P and 18% on Mg; and the lowest mode of the waves that double the cell, at q = (1/2, 1/2, 0), is 87 cm⁻¹, moving the atoms mostly perpendicular to c, with 62% of its kinetic energy on Zn and 28% on P.", "A separate calculation of its harmonic spectrum, by frozen waves, found no imaginary mode at its own wavevectors."]}, "run_times": {"this_property": ["Drawing of randomly displaced supercells: 1 s on 4 vCPUs (AMD EPYC).", "r²SCAN single point, 76 runs: from 5 s (40 atoms, 9 k-points) to 19 s (40 atoms, 24 k-points) on 16 vCPUs, summing to 12 min.", "r²SCAN single point, 106 runs: from 9 s (24 atoms, 12 k-points) to 36 s (32 atoms, 12 k-points) on 4 vCPUs (AMD EPYC), summing to 31 min.", "r²SCAN DFPT permittivity and Born charges with their ground state (8 atoms, 5×5×5 k-mesh, further k-points of its own for the field's response): 15 s on 16 vCPUs (AMD EPYC).", "phono3py and FourPhonon, phonon Boltzmann transport with three-phonon scattering and randomly sampled four-phonon processes, after a fit of force constants to given forces (8 atoms, 1,210 three-phonon q-points): 2.0 min on 16 vCPUs (Intel Xeon).", "Together these used 6.0 vCPU-hours."]}}